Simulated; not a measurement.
{"formula": "Ce2BiSbTe2", "space_group": "P-4m2", "property": "relaxed structure and formation energy", "method": {"name": "r²SCAN+rVV10", "program": "dft"}, "notes": ["A learned potential took the relaxation's first steps, and DFT finished it. No distortion of lower symmetry was looked for, except any that an order of spins or orbitals brings, so the crystal may be unstable against one.", "The values with spin–orbit coupling rest on a further run, with no atom moved and the spins started along c. All the others leave it out.", "The hull is built from a list of measured and predicted phases of these elements, in the same method. Most of those were relaxed by a learned potential and then loosely by DFT, which in a few left the potential's cell as it was.", "Without spin–orbit coupling, which lowers free atoms of Tl, Pb, Bi and Po, the cohesive energy is too high.", "The states at the Fermi level are averaged over about 0.1 eV.", "Our list of phases has no other structure of this formula, so none was compared.", "r²SCAN leaves the 4f electron of trivalent Ce at the Fermi level, which can make an insulator a metal. A partly filled 4f shell has several states in r²SCAN, and a calculation can end in one that is up to 0.1 eV per atom above the lowest.", "r²SCAN+rVV10 can give a metal moments that are too large, or that the real one lacks, and can choose the wrong order.", "The moment on Ce is the spin alone, without the orbital moment, which opposes the spin and is usually larger."], "caution": "Some of these results are doubtful; see the notes after them.", "values": {"formation_energy_eV_per_atom": -1.355, "energy_above_hull_meV_per_atom": 0, "cohesive_energy_eV_per_atom": 4.53, "band_gap_eV": 0.0, "states_at_fermi_level_per_eV_per_atom": 0.49, "unenhanced_sommerfeld_coefficient_mJ_per_K2_per_mol_of_atoms": 1.16, "density_g_per_cm3": 7.77, "volume_Å3_per_atom": 30.84, "magnetic_order": "antiferromagnetic", "kind_of_order_is_decided_in_this_method": false, "net_moment_μB_per_formula_unit": 0.0, "formation_energy_with_spin_orbit_eV_per_atom": -1.348, "band_gap_with_spin_orbit_eV": 0.0, "states_at_fermi_level_with_spin_orbit_per_eV_per_atom": 0.35, "dimensions_of_bonding": 3, "is_polar": false, "nearest_neighbours_Å": {"Bi–Sb": 3.12, "Ce–Te": 3.23}, "neighbours": {"Ce": "5 Te (4 at 3.23 and 1 at 3.30 Å), 2 Bi at 3.47 Å and 2 Sb at 3.47 Å", "Bi": "4 Sb at 3.12 Å and 4 Ce at 3.47 Å", "Sb": "4 Bi at 3.12 Å and 4 Ce at 3.47 Å", "Te": "5 Ce (4 at 3.23 and 1 at 3.30 Å) [TeCe₅ square pyramid]"}, "lowest_mixture_of_other_formulas": [{"formula": "CeBiTe", "space_group": "P4/nmm", "share_of_atoms": 0.5, "formation_energy_eV_per_atom": -1.31, "structure_is_by_analogy": true}, {"formula": "CeSbTe", "space_group": "P4/nmm", "share_of_atoms": 0.5, "formation_energy_eV_per_atom": -1.39, "structure_is_from": "the Materials Project"}], "energy_above_that_mixture_meV_per_atom": -5}, "structure": {"cell": {"a": 4.412, "c": 9.504}, "sites": [["Ce", "2g", 0, 0.5, 0.282], ["Bi", "1a", 0, 0, 0], ["Sb", "1b", 0.5, 0.5, 0], ["Te", "2g", 0, 0.5, 0.629]], "relaxed_in": "r²SCAN+rVV10", "before_relaxation": {"source": "a calculated one from the Open Quantum Materials Database", "space_group": "P-4m2", "cell": {"a": 4.449, "c": 9.71}, "sites": [["Ce", "2g", 0, 0.5, 0.2792], ["Bi", "1a", 0, 0, 0], ["Sb", "1b", 0.5, 0.5, 0], ["Te", "2g", 0, 0.5, 0.6248]]}}, "notes_on_the_results": {"notes": ["Through its 5 Te, Ce shares edges with 8 Ce, and corners with 4 Ce (Ce–Te–Ce 150°). That count leaves out Bi and Sb.", "The formation energy is relative to fcc Ce, rhombohedral Bi, rhombohedral Sb and trigonal Te.", "The magnetic order is undecided, since the states that were compared may fill their orbitals differently."], "on_the_method": {"known_error": "On compounds with a large volume per atom in our tests, it missed measured formation enthalpies by 0.06 eV per atom and volumes by 1.7% on average. Its competing phases and elements may have used any of our builds. Put on one zero, their energies agreed within 0.13 meV per atom in nine of ten, but about one magnetic run in fifty ended in another state."}}, "run_times": {"relaxation_and_ground_state": ["The learned potential PET-MAD, first guess at the structure, which DFT may not use (6 atoms): 20 s on 4 vCPUs (Intel Xeon).", "r²SCAN+rVV10 single point, 7 runs (6 atoms, spin-polarised): from 75 s (75 k-points) to 6.0 min (294 k-points, light settings) on 4 vCPUs (Intel Xeon), summing to 24 min.", "r²SCAN+rVV10 single point, 7 runs (spin-polarised): from 37 s (12 atoms, 150 k-points, light settings) to 29 min (24 atoms, 128 k-points) on 16 vCPUs (Intel Xeon), summing to 69 min.", "r²SCAN+rVV10 relaxation, 4 runs (spin-polarised): from 2.8 min (6 atoms, 196 k-points, 7 steps) to 41 min (24 atoms, 54 k-points, 6 steps) on 16 vCPUs (Intel Xeon), summing to 52 min.", "r²SCAN+rVV10 single point (6 atoms, 294 k-points, light settings): 17 s on 4 vCPUs (Intel Xeon).", "r²SCAN+rVV10 relaxation, with its SCF unconverged (24 atoms, 54 k-points, spin-polarised): 5.2 min on 16 vCPUs (Intel Xeon).", "r²SCAN+rVV10 single point with band energies (24 atoms, 128 k-points, bands at 42 k-points, spin-polarised): 36 min on 16 vCPUs (Intel Xeon).", "r²SCAN+rVV10 single point with density of states (24 atoms, 32 k-points, 256-point k-mesh for the density of states, spin-polarised): 14 min on 16 vCPUs (Intel Xeon).", "r²SCAN+rVV10+SOC single point with density of states, with its SCF unconverged (24 atoms, 32 k-points, 256-point k-mesh for the density of states): 78 min on 16 vCPUs (Intel Xeon).", "r²SCAN+rVV10+SOC single point with density of states (24 atoms, 32 k-points, 256-point k-mesh for the density of states): 75 min on 32 vCPUs (Intel Xeon).", "Together these used 109 vCPU-hours."]}}